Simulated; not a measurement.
{"formula": "C10H12AgN7O3", "space_group": "P-1", "property": "orbital make-up of the electronic states", "method": {"name": "r²SCAN+rVV10, with Löwdin's projections of the states", "program": "our DFT code", "known_error": "In our tests on 61 crystals, our DFT code and VASP agreed within 0.05 eV on a centre and 1 point on a share nine times in ten, but another choice of orbitals often changes a share by 10 to 60% of itself, and typically moves a centre by 0.1 eV, or by 0.3 for an early metal's d and 0.7 for a metal's p."}, "notes": ["Our DFT code projects the states on free atoms' orbitals, made orthogonal by Löwdin's method, and our own script averages over energy, so counts and shares are approximate.", "A shell's centre is the mean energy of the middle 80% of its filled states, over all its element's atoms, and its marks are the means around their 10% and 90% points. Its count includes its share of the bonds, so a formally empty shell has one too.", "Energies are from the valence-band top, and states are counted down to −12 eV. A shell may have gaps between its marks, so its centre is a mean and needn't be a level. Weight in a distant band can pull a mark far out, and the centre too.", "The shares of the highest filled and the lowest empty state are means over any states that are degenerate with them. Those within 0.3 eV can differ, since a flatter band nearby can outweigh that state.", "The rest of the states lies in shells that aren't named, such as most elements' outer s, or in no orbital, as between the atoms. Most metals' empty p shells aren't projected on, so their neighbours' counts and shares take in part of that weight.", "The remaining notes are on the crystal's structure and ground state.", "r²SCAN+rVV10 puts Cu's and Ag's filled d levels too high, so such a compound's gap is typically 0.6 to 1.1 eV too narrow, and can close."], "caution": "Some of these results are doubtful; see the notes after them.", "structure": {"cell": {"a": 8.719, "b": 9.079, "c": 9.661, "alpha": 69.99, "beta": 84.59, "gamma": 61.75}, "sites": [["Ag", "2i", 0.1706, 0.2229, 0.0902], ["C", "2i", 0.0785, 0.2442, 0.5354], ["C", "2i", 0.0752, 0.7683, 0.4383], ["C", "2i", 0.0794, 0.8012, 0.6612], ["C", "2i", 0.1508, 0.2248, 0.4051], ["C", "2i", 0.3224, 0.3524, 0.8053], ["C", "2i", 0.3416, 0.7853, 0.7485], ["C", "2i", 0.3774, 0.0657, 0.8499], ["C", "2i", 0.4204, 0.7677, 0.8905], ["C", "2i", 0.434, 0.3418, 0.6932], ["C", "2i", 0.4774, 0.8216, 0.3277], ["O", "2i", 0.0962, 0.7849, 0.0773], ["O", "2i", 0.1353, 0.5399, 0.0538], ["O", "2i", 0.2684, 0.5293, 0.2391], ["N", "2i", 0.0742, 0.2017, 0.3063], ["N", "2i", 0.1548, 0.7901, 0.5347], ["N", "2i", 0.1675, 0.6168, 0.1254], ["N", "2i", 0.1632, 0.8143, 0.7623], ["N", "2i", 0.2947, 0.2158, 0.8857], ["N", "2i", 0.3426, 0.9312, 0.9238], ["N", "2i", 0.4951, 0.0412, 0.7482], ["H", "2i", 0.1368, 0.7598, 0.3363], ["H", "2i", 0.1395, 0.2663, 0.6132], ["H", "2i", 0.1101, 0.8186, 0.8603], ["H", "2i", 0.2725, 0.2285, 0.376], ["H", "2i", 0.255, 0.4703, 0.8368], ["H", "2i", 0.2414, 0.955, 0.9887], ["H", "2i", 0.3466, 0.8947, 0.6576], ["H", "2i", 0.379, 0.8435, 0.4073], ["H", "2i", 0.4075, 0.6668, 0.9851], ["H", "2i", 0.4223, 0.6638, 0.7228], ["H", "2i", 0.4558, 0.4529, 0.6294], ["H", "2i", 0.4403, 0.2762, 0.1202]], "relaxed_in": "r²SCAN+rVV10", "starting_structure": "a measured one from the Crystallography Open Database"}, "values": {"filled_shells": {"Ag 4d": {"electrons_per_atom": 9.8, "centre_eV": -2.18, "lower_mark_eV": -3.9, "upper_mark_eV": -0.8}, "C 2p": {"electrons_per_atom": 2.5, "centre_eV": -5.82, "lower_mark_eV": -9.2, "upper_mark_eV": -2.4}, "O 2p": {"electrons_per_atom": 4.5, "centre_eV": -3.86, "lower_mark_eV": -8.9, "upper_mark_eV": -1.1}, "N 2p": {"electrons_per_atom": 3.2, "centre_eV": -5.15, "lower_mark_eV": -9.5, "upper_mark_eV": -1.0}, "H 1s": {"electrons_per_atom": 0.6, "centre_eV": -6.38, "lower_mark_eV": -10.1, "upper_mark_eV": -3.4}}, "shares_within_0.3_eV_of_the_valence_band_top_percent": {"Ag 4d": 42, "N 2p": 26, "O 2p": 11, "C 2p": 5, "H 1s": 2, "the rest": 14}, "shares_within_0.3_eV_of_the_conduction_band_bottom_percent": {"C 2p": 60, "N 2p": 33, "O 2p": 1, "Ag 4d": 1, "the rest": 5}, "shares_of_the_highest_filled_state_percent": {"Ag 4d": 42, "N 2p": 24, "O 2p": 15, "C 2p": 4, "H 1s": 2, "the rest": 14}, "shares_of_the_lowest_empty_state_percent": {"C 2p": 61, "N 2p": 31, "Ag 4d": 1, "H 1s": 1, "the rest": 6}}, "ground_state": {"method": "r²SCAN+rVV10", "program": "our DFT code", "energy_above_hull_meV_per_atom": 317, "magnetic_order": "none"}, "notes_on_the_results": {"notes": ["What a shell has below the lowest energy that is counted, as in the 2s bands of N, O and F, is left out, so its count can be short. That limit may run through a band here, so the marks and centres of H 1s may depend on it.", "The remaining notes are on the crystal's structure and ground state.", "Its volume ends 6% smaller than in the measured structure from which it began. The calculation leaves out thermal and zero-point expansion."]}, "run_times": {"this_property": ["Our DFT code, r²SCAN+rVV10 single point with density of states (66 atoms, 48 k-points, 384-point k-mesh for the density of states): 2.5 min on 16 vCPUs (AMD EPYC)."]}}